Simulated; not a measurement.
{"formula": "K2NbI2Br4", "space_group": "C2/m", "property": "relaxed structure and formation energy", "method": {"name": "r²SCAN+rVV10", "program": "dft"}, "notes": ["A learned potential took the relaxation's first steps, and DFT finished it. No distortion of lower symmetry was looked for, except any that an order of spins or orbitals brings, so the crystal may be unstable against one.", "The values with spin–orbit coupling rest on a further run, with no atom moved and the spins started along c. All the others leave it out.", "The hull is built from a list of measured and predicted phases of these elements, in the same method. Most of those were relaxed by a learned potential and then loosely by DFT, which in a few left the potential's cell as it was.", "In our tests the cohesive energies of 22 transition metals missed by 0.4 eV per atom on average, and a compound carries its elements' errors in proportion.", "A label such as Br1 counts that element's sites, in the structure's order.", "The formation energy is relative to bcc K, bcc Nb, solid I₂ and solid Br₂.", "Our list of phases has no other structure of this formula, so none was compared.", "Its gap is called direct or indirect in the zone of the magnetic cell, which is twice as large as the crystal's primitive cell and folds its bands.", "Without a U, the gap in r²SCAN+rVV10 of a compound with moments on an open d shell can be several times too narrow.", "r²SCAN+rVV10 can choose the wrong magnetic order, or give one to a crystal that really has none."], "values": {"formation_energy_eV_per_atom": -1.343, "energy_above_hull_meV_per_atom": 12, "cohesive_energy_eV_per_atom": 3.28, "band_gap_eV": 0.51, "gap_is_direct": false, "least_direct_gap_eV": 0.53, "density_g_per_cm3": 4.05, "volume_Å3_per_atom": 33.93, "magnetic_order": "antiferromagnetic", "kind_of_order_is_decided_in_this_method": true, "net_moment_μB_per_formula_unit": 0.0, "formation_energy_with_spin_orbit_eV_per_atom": -1.337, "band_gap_with_spin_orbit_eV": 0.49, "dimensions_of_bonding": 3, "is_polar": false, "nearest_neighbours_Å": {"Nb–Br": 2.54, "Nb–I": 2.81, "K–Br": 3.43}, "neighbours": {"K": "6 Br (2 at 3.43, 2 at 3.73 and 2 at 3.75 Å) and 4 I (2 at 3.64 and 2 at 3.87 Å) [2 more Br at 4.41 Å]", "Nb": "4 Br (2 at 2.54 and 2 at 2.60 Å) and 2 I at 2.81 Å [NbBr₄I₂ octahedron]", "I": "1 Nb at 2.81 Å and 4 K (2 at 3.64 and 2 at 3.87 Å)", "Br1": "1 Nb at 2.60 Å and 4 K (2 at 3.73 and 2 at 3.75 Å)", "Br2": "1 Nb at 2.54 Å and 2 K at 3.43 Å"}, "lowest_mixture_of_other_formulas": [{"formula": "K2NbBr6", "space_group": "P4/mnc", "share_of_atoms": 0.5, "formation_energy_eV_per_atom": -1.494, "structure_is_by_analogy": true}, {"formula": "NbI2Br2", "space_group": "Immm", "share_of_atoms": 0.278, "formation_energy_eV_per_atom": -0.835, "structure_is_from": "OQMD"}, {"formula": "KI", "space_group": "Fm-3m", "share_of_atoms": 0.222, "formation_energy_eV_per_atom": -1.693, "structure_is_from": "the Materials Project"}], "energy_above_that_mixture_meV_per_atom": 12}, "structure": {"cell": {"a": 9.954, "b": 11.053, "c": 7.465, "beta": 131.95}, "sites": [["K", "4g", 0, 0.2261, 0], ["Nb", "2c", 0, 0, 0.5], ["I", "4i", 0.297, 0, 0.9998], ["Br", "4h", 0, 0.2356, 0.5], ["Br", "4i", 0.213, 0, 0.4227]], "relaxed_in": "r²SCAN+rVV10", "before_relaxation": {"source": "a calculated one, made by putting other elements into a structure from the Materials Project or the Crystallography Open Database and relaxing it with the learned potential PET-OMat", "space_group": "C2/m", "cell": {"a": 10.906, "b": 10.883, "c": 7.881, "beta": 133.25}, "sites": [["K", "4g", 0, 0.2279, 0], ["Nb", "2c", 0, 0, 0.5], ["I", "4i", 0.2894, 0, 0.9869], ["Br", "4h", 0, 0.2361, 0.5], ["Br", "4i", 0.1923, 0, 0.413]]}}, "notes_on_the_results": {"on_the_method": {"known_error": "On compounds with a large volume per atom in our tests, it missed measured formation enthalpies by 0.06 eV per atom and volumes by 1.7% on average. Its competing phases and elements may have used any of our builds. Put on one zero, their energies agreed within 0.13 meV per atom in nine of ten, but about one magnetic run in fifty ended in another state."}}, "run_times": {"relaxation_and_ground_state": ["The learned potential PET-MAD, first guess at the structure, which DFT may not use (9 atoms): 11 s on 4 vCPUs (AMD EPYC).", "r²SCAN+rVV10 single point, 5 runs (9 atoms): from 9 s (48 k-points, light settings) to 16 s (48 k-points, spin-polarised, light settings) on 4 vCPUs (Intel Xeon), summing to 72 s.", "r²SCAN+rVV10 single point, 13 runs (spin-polarised): from 4 s (18 atoms, 30 k-points, light settings) to 24 s (9 atoms, 5×5×5 k-mesh) on 16 vCPUs, summing to 2.1 min.", "r²SCAN+rVV10 relaxation (9 atoms, 5×5×5 k-mesh, spin-polarised, 6 steps): 34 s on 16 vCPUs (Intel Xeon).", "r²SCAN+rVV10 single point with band energies, 3 runs (18 atoms, spin-polarised): from 22 s (24 k-points, bands at 10 k-points) to 87 s (64 k-points, bands at 86 k-points) on 16 vCPUs (Intel Xeon), summing to 2.8 min.", "r²SCAN+rVV10+SOC single point with band energies (18 atoms, 24 k-points, bands at 10 k-points): 52 s on 16 vCPUs (Intel Xeon).", "Together these used 1.8 vCPU-hours."]}}